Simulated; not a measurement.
{"formula": "LiTlPaSe3", "space_group": "P2_1/m", "property": "relaxed structure and formation energy", "method": {"name": "r²SCAN+rVV10", "program": "dft", "known_error": "On compounds of Pa to Cm in our tests, with or without rVV10, it missed over 50 measured formation enthalpies by 0.07 to 0.08 eV per atom and 147 volumes by 2.2% on average. Its competing phases and elements may have used any of our builds. Put on one zero, their energies agreed within 0.13 meV per atom in nine of ten, but about one magnetic run in fifty ended in another state."}, "notes": ["The values with spin–orbit coupling rest on a further run, with no atom moved and the spins started along c. All the others leave it out. With Pa to Cm we haven't tested the coupling's effect on the formation energy against measurement, and it can differ much between functionals and between programs.", "The hull is built from a list of measured and predicted phases of these elements, in the same method. Most of those were relaxed by a learned potential and then loosely by DFT, which in a few left the potential's cell as it was.", "In our tests the cohesive energies of Th to Cm missed by up to 1 eV per atom.", "Without spin–orbit coupling, which lowers free atoms of Tl, Pb, Bi and Po, the cohesive energy is too high.", "A label such as Se1 counts that element's sites, in the structure's order.", "The formation energy is relative to bcc Li, hcp Tl, tetragonal Pa and trigonal Se.", "Our list of phases has no other structure of this formula, so none was compared.", "Few compounds of Pa have been made, so a missing competing phase is likelier than usual.", "A partly filled 5f shell has several states in r²SCAN, and a calculation can end in one that is up to 0.1 eV per atom above the lowest, with another gap and another ranking of the magnetic orders.", "The moments on protactinium are the spins alone, without the orbital moment, which opposes the spin and is usually as large or larger. The real moments on protactinium, and their order, may be quite different, or they may vanish.", "Protactinium has no stable isotope, so this crystal is radioactive.", "Its gap is called direct or indirect in the zone of the magnetic cell, which is twice as large as the crystal's primitive cell and folds its bands. r²SCAN puts the filled 5f levels of protactinium too high and the empty ones too low, so the real gap may be much wider than r²SCAN's.", "With spin–orbit coupling a gap in r²SCAN+rVV10 is usually too narrow, so it needn't be nearer the real one than the gap without.", "r²SCAN+rVV10 can choose the wrong magnetic order, or give one to a crystal that really has none."], "caution": "Some of these results are doubtful; see the notes after them.", "values": {"formation_energy_eV_per_atom": -1.27, "energy_above_hull_meV_per_atom": 38, "cohesive_energy_eV_per_atom": 4.43, "band_gap_eV": 0.66, "gap_is_direct": true, "least_direct_gap_eV": 0.66, "density_g_per_cm3": 6.62, "volume_Å3_per_atom": 28.38, "magnetic_order": "antiferromagnetic", "kind_of_order_is_decided_in_this_method": true, "net_moment_μB_per_formula_unit": 0.0, "formation_energy_with_spin_orbit_eV_per_atom": -1.242, "band_gap_with_spin_orbit_eV": 0.48, "dimensions_of_bonding": 3, "is_polar": false, "nearest_neighbours_Å": {"Li–Se": 2.54, "Pa–Se": 2.78, "Tl–Se": 3.35}, "neighbours": {"Li": "4 Se (2 at 2.54, 1 at 2.55 and 1 at 2.56 Å), 2 Li at 2.88 Å, 2 Pa at 3.49 Å and 1 Tl at 3.55 Å [LiSe₄ tetrahedron, angles 105 to 114°]", "Tl": "7 Se at 3.35 to 3.50 Å and 1 Li at 3.55 Å", "Pa": "6 Se at 2.78 to 2.94 Å [PaSe₆ octahedron, angles 84 to 96°]", "Se1": "1 Li at 2.56 Å, 2 Pa at 2.85 Å and 3 Tl (1 at 3.39 and 2 at 3.50 Å)", "Se2": "3 Pa (2 at 2.92 and 1 at 2.94 Å) and 2 Tl at 3.38 Å", "Se3": "3 Li (2 at 2.54 and 1 at 2.55 Å), 1 Pa at 2.78 Å and 2 Tl at 3.35 Å"}, "lowest_mixture_of_other_formulas": [{"formula": "Li2PaSe3", "space_group": "Fddd", "share_of_atoms": 0.5, "formation_energy_eV_per_atom": -1.537, "structure_is_by_analogy": true}, {"formula": "Tl2PaSe3", "space_group": "Fddd", "share_of_atoms": 0.5, "formation_energy_eV_per_atom": -1.08, "structure_is_from": "Alexandria"}], "energy_above_that_mixture_meV_per_atom": 38}, "structure": {"cell": {"a": 8.896, "b": 4.255, "c": 9.257, "beta": 103.57}, "sites": [["Li", "2e", 0.0784, 0.25, 0.0923], ["Tl", "2e", 0.1956, 0.25, 0.7517], ["Pa", "2e", 0.6782, 0.25, 0.6592], ["Se", "2e", 0.1198, 0.25, 0.3757], ["Se", "2e", 0.5456, 0.25, 0.3374], ["Se", "2e", 0.7914, 0.25, 0.9655]], "relaxed_in": "r²SCAN+rVV10", "before_relaxation": {"source": "a calculated one from the Alexandria database", "space_group": "P2_1/m", "cell": {"a": 9.143, "b": 4.204, "c": 9.417, "beta": 105.55}, "sites": [["Li", "2e", 0.0764, 0.25, 0.0954], ["Tl", "2e", 0.1992, 0.25, 0.7504], ["Pa", "2e", 0.674, 0.25, 0.6554], ["Se", "2e", 0.1256, 0.25, 0.3761], ["Se", "2e", 0.5423, 0.25, 0.3383], ["Se", "2e", 0.7917, 0.25, 0.9604]]}}, "notes_on_the_results": {"notes": ["DFT reaches this structure both by itself and after a learned potential has taken the relaxation's first steps. No distortion of lower symmetry was looked for, except any that an order of spins or orbitals brings, so the crystal may be unstable against one.", "Through its 4 Se, Li shares edges with 2 Li, 3 Tl and 2 Pa, and corners with 2 Li (Li–Se–Li 114°), 3 Tl and 1 Pa. Through its 7 Se, Tl shares faces with 2 Tl, edges with 3 Li, 2 Tl and 4 Pa, and corners with 3 Li and 6 Pa. Through its 6 Se, Pa shares edges with 2 Li, 4 Tl and 4 Pa, and corners with 1 Li and 6 Tl.", "Spin–orbit coupling changes the gap by at most a third, and on average narrows the direct gaps by under a third of the least one, so the bands are taken not to be inverted by it. Its band edges weren't searched for again with spin–orbit coupling, so its gap with that may be too wide."]}, "run_times": {"relaxation_and_ground_state": ["The learned potential PET-MAD, first guess at the structure, which DFT may not use (12 atoms): 10 s on 4 vCPUs (AMD EPYC).", "r²SCAN+rVV10 single point, 2 runs (12 atoms, 24 k-points, spin-polarised): 35 to 36 s each on 4 vCPUs (Intel Xeon).", "r²SCAN+rVV10 single point, 6 runs (light settings): from 10 s (12 atoms, 144 k-points) to 80 s (24 atoms, 72 k-points, spin-polarised) on 16 vCPUs (Intel Xeon), summing to 3.5 min.", "r²SCAN+rVV10 relaxation, 6 runs (spin-polarised): from 18 s (12 atoms, 60 k-points, 8 steps) to 1.7 min (12 atoms, 294 k-points, 6 steps) on 16 vCPUs, summing to 6.3 min.", "r²SCAN+rVV10 single point, 7 runs (spin-polarised): from 44 s (12 atoms, 160 k-points, light settings) to 2.8 min (12 atoms, 144 k-points, light settings) on 16 vCPUs (Intel Xeon), summing to 12 min.", "r²SCAN+rVV10 single point (24 atoms, 64 k-points, spin-polarised): 7.2 min on 32 vCPUs (Intel Xeon).", "r²SCAN+rVV10 relaxation, 2 runs (24 atoms, spin-polarised): 9.0 min (30 k-points, 4 steps) and 11 min (64 k-points, 2 steps) on 32 vCPUs (Intel Xeon).", "r²SCAN+rVV10 single point with band energies, 3 runs (24 atoms, spin-polarised): from 51 s (3×3×3 k-mesh, bands at 14 k-points) to 3.3 min (64 k-points, bands at 124 k-points) on 16 vCPUs (Intel Xeon), summing to 5.1 min.", "r²SCAN+rVV10+SOC single point with band energies (24 atoms, 3×3×3 k-mesh, bands at 14 k-points): 73 s on 16 vCPUs (AMD EPYC).", "Together these used 22 vCPU-hours."]}}